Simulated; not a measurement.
{"formula": "NiSi64", "space_group": "P-43m", "property": "spin–orbit splittings at the band edges", "method": {"name": "r²SCAN with spin–orbit coupling", "program": "dft", "known_error": "In our tests on 11 semiconductors with no atom heavier than tellurium, r²SCAN's split-off energies were typically 5% under the measured ones (in Carrier and Wei, arXiv:cond-mat/0403409), while its gaps are usually too narrow, and its spin splittings have had only one test against measurement (Sakano et al., arXiv:1205.3005)."}, "notes": ["The bands, and so the gap, were made self-consistent with spin–orbit coupling, with no atom moved.", "But for a few atoms, the crystal's cell is nearly 32 copies of a smaller one. The smaller cell's bands and phonon branches are folded into this one's zone, so a gap may be direct, or a state or mode lie at Γ, only by that folding.", "The remaining notes are on the crystal's structure and ground state.", "In an intermetallic compound, boride, carbide or silicide of a transition metal, the gap in r²SCAN can be too wide as well as too narrow."], "values": {"r²SCAN_gap_without_the_coupling_eV": 0.54, "r²SCAN_gap_with_the_coupling_eV": 0.54, "valence_top_at": "M", "conduction_bottom_at": "Γ", "valence_spin_splitting_meV": 0, "valence_spin_splitting_coefficient_α_eV_Å": "under 0.05", "conduction_spin_splitting_meV": 0, "conduction_spin_splitting_coefficient_α_eV_Å": "under 0.05"}, "structure": {"cell": {"a": 10.888}, "sites": [["Ni", "1a", 0, 0, 0], ["Si", "4e", 0.1268, 0.1268, 0.1268], ["Si", "4e", 0.2513, 0.2513, 0.2513], ["Si", "4e", 0.625, 0.625, 0.625], ["Si", "4e", 0.7499, 0.7499, 0.7499], ["Si", "6f", 0.2493, 0, 0], ["Si", "6g", 0.2501, 0.5, 0.5], ["Si", "12h", 0.2496, 0.5, 0], ["Si", "12i", 0.125, 0.125, 0.6256], ["Si", "12i", 0.3753, 0.3753, 0.1247]], "relaxed_in": "r²SCAN", "starting_structure": "a calculated one from the Open Quantum Materials Database"}, "ground_state": {"method": "r²SCAN", "program": "dft", "energy_above_hull_meV_per_atom": 30, "magnetic_order": "none"}, "notes_on_the_results": {"notes": ["Without the coupling, neither edge is a threefold level that lies clear of the other bands, so no split-off energy is given.", "Spins at the valence edge: the band's two branches lie within 1 meV of each other. Near M they have no splitting that is linear in k, or one with a coefficient under 0.05 eV Å. The fit gives about 0.032, which is too small to be resolved here.", "Spins at the conduction edge: the band's two branches lie within 1 meV of each other. Near Γ they have no splitting that is linear in k, or one with a coefficient under 0.05 eV Å."]}, "run_times": {"this_property": ["r²SCAN+SOC single point with band energies (65 atoms, 3×3×3 k-mesh, with a search for the band edges over many further k-points): 4.1 min on 16 vCPUs (AMD EPYC)."]}}